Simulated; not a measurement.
{"formula": "Eu2B5O9Br", "space_group": "Pnn2", "property": "surface energy and band edges", "of": {"face": "(1 1 0)", "terminations": ["O, with B2O (out of B4O2Br2) at 0.37 Å and O at 0.89 Å beneath it as cut", "O, with B2OBr2 (out of B4O2Br2) at 0.36 Å and O at 0.89 Å beneath it as cut"]}, "method": {"name": "r²SCAN on a slab", "program": "dft"}, "notes": ["The cut isn't flat, but goes round some atoms.", "The cut breaks 9.5 Eu–O (2.54 to 3.06 Å), 3.8 B–O (1.47 to 1.52 Å) and 3.8 Eu–Br (3.01 Å) bonds per nm², for the two new faces together.", "The slab's two sides differ, so its energy and stress are their means, and any pair of numbers is in the order of the terminations.", "The slab is bare and stoichiometric. A learned potential (PET-OMat) chose its cut.", "The remaining notes are on the crystal's structure and ground state.", "r²SCAN can make the volume of a compound of divalent Eu 5% too small.", "r²SCAN puts europium's filled 4f states too high, so the real gap may be much wider than r²SCAN's.", "r²SCAN can choose the wrong magnetic order, or give one to a crystal that really has none."], "caution": "Some of these results are doubtful; see the notes after them.", "values": {"mean_surface_energy_J_per_m2": null, "ionisation_energy_eV": null, "electron_affinity_eV": null}, "structure": {"cell": {"a": 11.377, "b": 11.508, "c": 6.48}, "sites": [["Eu", "4c", 0.0519, 0.2454, 0], ["Eu", "4c", 0.2376, 0.4665, 0.3444], ["B", "4c", 0.0015, 0.7502, 0.4687], ["B", "4c", 0.1734, 0.7248, 0.6963], ["B", "4c", 0.2006, 0.813, 0.3444], ["B", "4c", 0.2212, 0.2048, 0.5282], ["B", "4c", 0.2365, 0.0358, 0.3054], ["O", "4c", 0.0459, 0.715, 0.6533], ["O", "4c", 0.0725, 0.7924, 0.3158], ["O", "4c", 0.1158, 0.2622, 0.4249], ["O", "4c", 0.1799, 0.7535, 0.9143], ["O", "4c", 0.2125, 0.0763, 0.4977], ["O", "4c", 0.2282, 0.2214, 0.7479], ["O", "4c", 0.228, 0.8148, 0.5662], ["O", "4c", 0.2319, 0.9231, 0.244], ["O", "4c", 0.2318, 0.6122, 0.65], ["Br", "2a", 0, 0, 0.8669], ["Br", "2b", 0, 0.5, 0.1278]], "relaxed_in": "r²SCAN", "starting_structure": "a calculated one from the Materials Project", "slab": {"atoms": 204, "thickness_A": 24.3, "surface_cell": {"a": 6.48, "b": 16.18, "gamma": 90.0}}}, "ground_state": {"method": "r²SCAN", "program": "dft", "energy_above_hull_meV_per_atom": 0, "magnetic_order": "ferromagnetic"}, "notes_on_the_results": {"notes": ["As cut, the slab has an electric field inside, from a polar cut or from charge that passes between its sides, and it wasn't relaxed. Another termination of this face needn't have one. Such a field tilts a slab's levels, and makes its energy depend on its thickness. So its figures are unreliable, and none is given as a value."], "on_the_method": {"known_error": "None applies, since it gives no value."}}, "run_times": {"this_property": ["The learned potential PET-OMat, first guess at the structure, which DFT may not use (68 atoms): 13 s on 4 vCPUs (Intel Xeon).", "The learned potential PET-OMat, screening and relaxations of candidate slabs, 6 runs: from 10 s (at most 96 atoms) to 13 min (at most 200 atoms, 4 faces) on 16 vCPUs, summing to 29 min.", "r²SCAN single point, 19 runs (spin-polarised): from 37 s (68 atoms, 24 k-points) to 14 min (204 atoms, 8 k-points, cell with vacuum) on 16 vCPUs, summing to 99 min.", "r²SCAN single point, 9 runs (spin-polarised, cell with vacuum): from 11 min (136 atoms, 45 k-points) to 47 min (204 atoms, 36 k-points) on 32 vCPUs, summing to 3.9 h.", "r²SCAN relaxation in a fixed cell, 5 runs (spin-polarised, cell with vacuum): from 1.8 min (68 atoms, 6 k-points, 9 steps) to 17 min (136 atoms, 18 k-points, 6 steps) on 16 vCPUs, summing to 39 min.", "r²SCAN relaxation in a fixed cell, 2 runs (204 atoms, spin-polarised, cell with vacuum): 14 min (12 k-points, 5 steps) and 33 min (18 k-points, 8 steps) on 32 vCPUs (Intel Xeon).", "r²SCAN single point with band energies, 2 runs (204 atoms, spin-polarised, cell with vacuum): 29 min (25 k-points, bands at 12 k-points) and 38 min (36 k-points, bands at 17 k-points) on 32 vCPUs (Intel Xeon).", "r²SCAN single point with band energies (68 atoms, 8 k-points, bands at 1 k-point, spin-polarised): 30 s on 16 vCPUs (Intel Xeon).", "HSE06 single point, 2 runs (8 k-points, spin-polarised): 66 s (68 atoms) and 60 min (136 atoms, cell with vacuum) on 32 vCPUs.", "Together these used 264 vCPU-hours.", "These runs were for 7 cuts of its faces together."]}}